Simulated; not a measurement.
{"series": "Crystals of In2 with 4 ligands bound by 1 C, 2 ligands bound by 1 O to 2 metal atoms", "what_changes": "the ligands, or the crystal's form", "about": "These values are gathered from the members' own records, and the series may have further members that aren't given here. A pair of members is compared in the methods that have both. The methods disagree on it if two put it in opposite orders, each by more than any stated margin, and it's otherwise too close to tell if one is within that margin. Signs are counted likewise. A percentage is null where the mean size is within the margin. Agreement between methods doesn't show that they're right.", "quantities": [{"quantity": "the static energy of sublimation, in kJ/mol", "methods_and_checks": ["Plane-wave PAW DFT in VASP 6.6.1, at 520 eV, without spin–orbit coupling. rev-vdW-DF2 relaxed the crystal, with its cell and in its starting symmetry unless a mode at Γ proved clearly unstable, and the free molecule. r²SCAN-D4, r²SCAN+rVV10 and, in all but the dearest crystals, PBE0-D4 are single points on those structures. The compound is taken to stay this crystal and to evaporate whole: melting, other crystal forms, the loss of a ligand and decomposition weren't calculated, so a value doesn't show that it can be sublimed. In a check against measurements, rev-vdW-DF2 met our marks for enthalpies and temperatures, but missed our mark for changes between like compounds. They're mostly halides, carbonyls, cyclopentadienyls and β-diketonates, with no amide or alkoxide. Some vibrations, single points and gases' shapes were redone after its first scores. On 69 measured crystals the enthalpy's mean error was 13% in rev-vdW-DF2, 13% in r²SCAN-D4, 19% in r²SCAN+rVV10 and 11% in PBE0-D4, with biases of +8%, +3%, +17% and +3%. Part of that is the measurements', as two of one compound differ by 13% on average, in the 39 that have several. In rev-vdW-DF2 the change between 92 like pairs was off by 14 kJ/mol (81% of its mean size), with the right sign in 40 of the 53 changes of 10 kJ/mol or more. On 29, the kelvins at which a measured pressure is reached were off by 8%, 12%, 8% and 12%, in that order of methods, and the pressures by a mean 1.0, 1.6, 1.0 and 1.7 powers of ten. For the 16 metal-organics, hypothetical packings included, log10 of the calculated pressure over the measured one averaged +1.2, +1.9, +0.1 and +2.4, and 9 M(acac)3's entropies of sublimation were 12 to 20% too high, which r²SCAN+rVV10's high enthalpies offset. Hypothetical packings were off by 24% in 25 enthalpies and 15% in 6 temperatures, in rev-vdW-DF2. The worst temperature, ZrBr4's, was off by -44%."], "members": [{"member": "In2(C4H7O3)2(Me)4 (C4H7O3 is COC(=O)C(C)[O-]; Me is [CH3-]) in P2_1/c, COD 1542284", "rev-vdW-DF2": 137.9, "r²SCAN-D4": 130.1, "r²SCAN+rVV10": 147.6, "PBE0-D4": 126.7}, {"member": "In2(mmp)2(Me)4 (mmp is COCC(C)(C)[O-]; Me is [CH3-]) in P2_1/c, COD 4339028", "rev-vdW-DF2": 120.5, "r²SCAN-D4": 110.2, "r²SCAN+rVV10": 127.2, "PBE0-D4": 106.1}, {"member": "In2(C7H17N2O)2(Me)4 (C7H17N2O is CN(C)CC([O-])CN(C)C; Me is [CH3-]) in P-1, COD 4339029", "note": "Free In2(C7H17N2O)2(Me)4 has 2 modes under 15 cm⁻¹ in size. Unless it's only a group's turning, such a mode swings too far in the harmonic model, and each may overstate the pressure two to four times.", "rev-vdW-DF2": 140.6, "r²SCAN-D4": 128.1, "r²SCAN+rVV10": 150.0, "PBE0-D4": 117.1}, {"member": "In2(CH2SiMe3)4(OiPr)2 (CH2SiMe3 is C[Si](C)(C)[CH2-]; OiPr is CC(C)[O-]) in P-1, COD 4064161", "rev-vdW-DF2": 163.6, "r²SCAN-D4": 141.3, "r²SCAN+rVV10": 160.4, "PBE0-D4": 141.7}, {"member": "In2(C7H16NO)2(tBu)4 (C7H16NO is CC(C)(C)NCCC[O-]; tBu is C[C-](C)C) in C2/c, hypothetical, packed as its analogue in COD 7004764", "rev-vdW-DF2": 172.6, "r²SCAN-D4": 149.7, "r²SCAN+rVV10": 177.1, "PBE0-D4": 141.6}, {"member": "In2(CH2SiMe3)4(OSiMe3)2 (CH2SiMe3 is C[Si](C)(C)[CH2-]; OSiMe3 is C[Si](C)(C)[O-]) in P-1, COD 2001514", "rev-vdW-DF2": 160.8, "r²SCAN-D4": 138.3, "r²SCAN+rVV10": 155.3, "PBE0-D4": 140.9}, {"member": "In2(C4H11OSi)2(CH2SiMe3)4 (C4H11OSi is C[Si](C)(C)C[O-]; CH2SiMe3 is C[Si](C)(C)[CH2-]) in P-1, hypothetical, packed as its analogue in COD 2001513", "note": "Free In2(C4H11OSi)2(CH2SiMe3)4 has 1 mode under 15 cm⁻¹ in size. Unless it's only a group's turning, such a mode swings too far in the harmonic model, and each may overstate the pressure two to four times.", "rev-vdW-DF2": 170.9, "r²SCAN-D4": 143.6, "r²SCAN+rVV10": 163.2, "PBE0-D4": 148.0}, {"member": "In2(C12H27O4Si)2(Me)4 (C12H27O4Si is CC(C)(C)O[Si]([O-])(OC(C)(C)C)OC(C)(C)C; Me is [CH3-]) in Pnn2, hypothetical, packed as its analogue in COD 4079030", "note": "In is larger than Al, and has few and small ligands here, so the real compound may well form bridges, and be far less volatile.", "rev-vdW-DF2": 163.0, "r²SCAN-D4": 137.3, "r²SCAN+rVV10": 163.4, "PBE0-D4": 135.0}], "agreement": {"margin": 2.0, "all methods": {"on_each_member's_sign": {"agree": 8, "disagree": 0}, "on_each_pair's_order": {"agree": 20, "disagree": 4, "too_close_to_tell": 4}}, "r²SCAN-D4 against rev-vdW-DF2": {"on_each_member's_sign": {"agree": 8, "disagree": 0}, "on_each_pair's_order": {"agree": 24, "disagree": 0, "too_close_to_tell": 4}, "mean_difference": -18.9, "mean_absolute_difference_as_percent_of_the_mean_size": 12.3, "mean_absolute_difference_in_changes_between_members_as_percent_of_their_mean_size": 40.8}, "r²SCAN+rVV10 against rev-vdW-DF2": {"on_each_member's_sign": {"agree": 8, "disagree": 0}, "on_each_pair's_order": {"agree": 25, "disagree": 0, "too_close_to_tell": 3}, "mean_difference": 1.79, "mean_absolute_difference_as_percent_of_the_mean_size": 3.8, "mean_absolute_difference_in_changes_between_members_as_percent_of_their_mean_size": 38.3}, "PBE0-D4 against rev-vdW-DF2": {"on_each_member's_sign": {"agree": 8, "disagree": 0}, "on_each_pair's_order": {"agree": 21, "disagree": 2, "too_close_to_tell": 5}, "mean_difference": -21.6, "mean_absolute_difference_as_percent_of_the_mean_size": 14.0, "mean_absolute_difference_in_changes_between_members_as_percent_of_their_mean_size": 36.3}}}, {"quantity": "the temperature at which the crystal's vapour pressure is 133 Pa, in K", "methods_and_checks": ["Plane-wave PAW DFT in VASP 6.6.1, at 520 eV, without spin–orbit coupling. rev-vdW-DF2 relaxed the crystal, with its cell and in its starting symmetry unless a mode at Γ proved clearly unstable, and the free molecule. r²SCAN-D4, r²SCAN+rVV10 and, in all but the dearest crystals, PBE0-D4 are single points on those structures. The compound is taken to stay this crystal and to evaporate whole: melting, other crystal forms, the loss of a ligand and decomposition weren't calculated, so a value doesn't show that it can be sublimed. Every method shares rev-vdW-DF2's harmonic vibrations. The crystal has no thermal expansion or disorder, which overstates the entropy of sublimation and the pressure. The gas is ideal, with one conformer and any mirror image. Above its melting point the real pressure is the liquid's, which is lower. In a check against measurements, rev-vdW-DF2 met our marks for enthalpies and temperatures, but missed our mark for changes between like compounds. They're mostly halides, carbonyls, cyclopentadienyls and β-diketonates, with no amide or alkoxide. Some vibrations, single points and gases' shapes were redone after its first scores. On 69 measured crystals the enthalpy's mean error was 13% in rev-vdW-DF2, 13% in r²SCAN-D4, 19% in r²SCAN+rVV10 and 11% in PBE0-D4, with biases of +8%, +3%, +17% and +3%. Part of that is the measurements', as two of one compound differ by 13% on average, in the 39 that have several. In rev-vdW-DF2 the change between 92 like pairs was off by 14 kJ/mol (81% of its mean size), with the right sign in 40 of the 53 changes of 10 kJ/mol or more. On 29, the kelvins at which a measured pressure is reached were off by 8%, 12%, 8% and 12%, in that order of methods, and the pressures by a mean 1.0, 1.6, 1.0 and 1.7 powers of ten. For the 16 metal-organics, hypothetical packings included, log10 of the calculated pressure over the measured one averaged +1.2, +1.9, +0.1 and +2.4, and 9 M(acac)3's entropies of sublimation were 12 to 20% too high, which r²SCAN+rVV10's high enthalpies offset. Hypothetical packings were off by 24% in 25 enthalpies and 15% in 6 temperatures, in rev-vdW-DF2. The worst temperature, ZrBr4's, was off by -44%."], "members": [{"member": "In2(C4H7O3)2(Me)4 (C4H7O3 is COC(=O)C(C)[O-]; Me is [CH3-]) in P2_1/c, COD 1542284", "rev-vdW-DF2": 375.0, "r²SCAN-D4": 353.0, "r²SCAN+rVV10": 404.0, "PBE0-D4": 343.0}, {"member": "In2(mmp)2(Me)4 (mmp is COCC(C)(C)[O-]; Me is [CH3-]) in P2_1/c, COD 4339028", "rev-vdW-DF2": 393.0, "r²SCAN-D4": 358.0, "r²SCAN+rVV10": 416.0, "PBE0-D4": 344.0}, {"member": "In2(C7H17N2O)2(Me)4 (C7H17N2O is CN(C)CC([O-])CN(C)C; Me is [CH3-]) in P-1, COD 4339029", "note": "Free In2(C7H17N2O)2(Me)4 has 2 modes under 15 cm⁻¹ in size. Unless it's only a group's turning, such a mode swings too far in the harmonic model, and each may overstate the pressure two to four times.", "rev-vdW-DF2": 478.0, "r²SCAN-D4": 438.0, "r²SCAN+rVV10": 515.0, "PBE0-D4": 399.0}, {"member": "In2(C4H11OSi)2(CH2SiMe3)4 (C4H11OSi is C[Si](C)(C)C[O-]; CH2SiMe3 is C[Si](C)(C)[CH2-]) in P-1, hypothetical, packed as its analogue in COD 2001513", "note": "Free In2(C4H11OSi)2(CH2SiMe3)4 has 1 mode under 15 cm⁻¹ in size. Unless it's only a group's turning, such a mode swings too far in the harmonic model, and each may overstate the pressure two to four times.", "rev-vdW-DF2": 459.0, "r²SCAN-D4": 383.0, "r²SCAN+rVV10": 437.0, "PBE0-D4": 395.0}], "agreement": {"margin": 5.0, "all methods": {"on_each_member's_sign": {"agree": 4, "disagree": 0}, "on_each_pair's_order": {"agree": 4, "disagree": 0, "too_close_to_tell": 2}}, "r²SCAN-D4 against rev-vdW-DF2": {"on_each_member's_sign": {"agree": 4, "disagree": 0}, "on_each_pair's_order": {"agree": 5, "disagree": 0, "too_close_to_tell": 1}, "mean_difference": -43.2, "mean_absolute_difference_as_percent_of_the_mean_size": 10.1, "mean_absolute_difference_in_changes_between_members_as_percent_of_their_mean_size": 44.5}, "r²SCAN+rVV10 against rev-vdW-DF2": {"on_each_member's_sign": {"agree": 4, "disagree": 0}, "on_each_pair's_order": {"agree": 6, "disagree": 0}, "mean_difference": 16.8, "mean_absolute_difference_as_percent_of_the_mean_size": 6.5, "mean_absolute_difference_in_changes_between_members_as_percent_of_their_mean_size": 48.8}, "PBE0-D4 against rev-vdW-DF2": {"on_each_member's_sign": {"agree": 4, "disagree": 0}, "on_each_pair's_order": {"agree": 4, "disagree": 0, "too_close_to_tell": 2}, "mean_difference": -56.0, "mean_absolute_difference_as_percent_of_the_mean_size": 13.1, "mean_absolute_difference_in_changes_between_members_as_percent_of_their_mean_size": 41.6}}}]}